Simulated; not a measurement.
{"formula": "Sc2TeS2", "space_group": "Immm", "property": "quasiparticle band gap", "method": {"name": "G₀W₀ from r²SCAN, without phonons or spin–orbit coupling, but for the values that name the coupling", "program": "dft", "known_error": "In our tests on 16 semiconductors with heavy atoms, none an oxide, G₀W₀ from r²SCAN missed the measured band gap by 0.2 eV on average without spin–orbit coupling, and by 0.13 with it."}, "notes": ["For the gap with spin–orbit coupling, each band edge is moved as the coupling moves it in r²SCAN.", "Excitons absorb light below this gap: by some tens of meV in a covalent semiconductor, by up to several tenths of an eV in an oxide, and by 1 to 4 eV where molecular ions or separate groups, such as NO₂⁻ or VO₄³⁻, hold them.", "The DFT code gives the quasiparticle levels, and our own scripts extrapolate them in plane waves and k-points and interpolate them onto a denser mesh of k-points.", "Coordinates of k are in the reciprocal axes of the conventional cell."], "values": {"band_gap_eV": 1.99, "gap_type": "indirect", "valence_top_at": "Γ", "conduction_bottom_at": "near k = (0.28, 0, 1)", "least_direct_gap_eV": 2.43, "least_direct_gap_at": "near k = (0.36, 0.03, 1)", "numerical_error_eV": 0.06, "quasiparticle_weight_at_valence_top": 0.76, "quasiparticle_weight_at_conduction_bottom": 0.74, "gap_between_the_same_states_in_r²SCAN_eV": 1.06, "gap_between_the_same_states_with_bare_exchange_eV": 8.1, "band_gap_with_spin_orbit_eV": 1.91, "least_direct_gap_with_spin_orbit_eV": 2.35}, "structure": {"cell": {"a": 3.9, "b": 5.079, "c": 12.531}, "sites": [["Sc", "4i", 0, 0, 0.1707], ["Te", "2b", 0, 0.5, 0.5], ["S", "4j", 0.5, 0, 0.3044]], "relaxed_in": "r²SCAN+rVV10", "starting_structure": "a calculated one, made by putting other elements into a structure from the Materials Project or the Crystallography Open Database and relaxing it with the learned potential PET-OMat"}, "ground_state": {"method": "r²SCAN+rVV10", "program": "dft", "energy_above_hull_meV_per_atom": 25, "band_gap_eV": 1.04, "band_gap_with_spin_orbit_eV": 0.96, "magnetic_order": "none"}, "notes_on_the_results": {"notes": ["G₀W₀ starts from r²SCAN without rVV10, whose gap on this structure is 1.06 eV.", "On 144 k-points, with the screening and the empty bands cut off at 100 eV, G₀W₀'s gap is an unconverged 1.97 eV. Extrapolating the mesh, from 72 and 144 points, changes that by +0.01 eV. Extrapolating the basis, by runs with harder PAW files and cutoffs of up to 260 eV on a coarser mesh, and by a remainder that is fitted to higher cutoffs in small cells, changes it by +0.01 eV. An edge lies between the mesh's points, where the correction is interpolated. The numerical error is about ±0.06 eV, mostly from the basis."]}, "run_times": {"this_property": ["G₀W₀@r²SCAN quasiparticle energies with their ground state (5 atoms, 72 k-points, 307 bands, 100 eV screening cutoff): 22 s on 4 vCPUs (Intel Xeon).", "G₀W₀@r²SCAN quasiparticle energies with their ground state (5 atoms, 144 k-points, 307 bands, 100 eV screening cutoff): 23 s on 16 vCPUs (Intel Xeon).", "G₀W₀@r²SCAN quasiparticle energies with their ground state, 4 runs (5 atoms, 2×2×2 k-mesh): from 9 s (307 bands, 100 eV screening cutoff) to 61 s (1,206 bands, 260 eV screening cutoff) on 4 vCPUs (AMD EPYC), summing to 97 s.", "r²SCAN+rVV10 single point with band energies (5 atoms, 72 k-points, bands at 33 k-points): 4 s on 4 vCPUs (AMD EPYC 9R45).", "r²SCAN single point, 2 runs (5 atoms): 5 s (72 k-points) and 12 s (320 k-points) on 4 vCPUs (AMD EPYC).", "r²SCAN single point with band energies, 3 runs (5 atoms, 72 k-points): from 7 s (bands at 12 k-points) to 46 s (bands at 109 k-points) on 4 vCPUs, summing to 61 s.", "r²SCAN+SOC single point with band energies (5 atoms, 72 k-points, with a search for the band edges over many further k-points): 7 s on 16 vCPUs (AMD EPYC).", "r²SCAN single point with band energies (5 atoms, 72 k-points, bands at 2 k-points): 4 s on 4 vCPUs (AMD EPYC).", "r²SCAN+rVV10 single point with band energies (5 atoms, 72 k-points, bands at 2 k-points): 5 s on 4 vCPUs (AMD EPYC).", "Together these used 22 vCPU-minutes."]}}